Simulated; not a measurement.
{"formula": "Fe2RhCl8", "space_group": "Cm", "property": "band gap", "method": {"name": "HSE06, without phonons or spin–orbit coupling", "program": "dft", "known_error": "In our tests on 44 magnetic insulators of 3d metals, HSE06 missed the measured gap, mostly an edge of absorption, by 0.7 eV on average, and was usually too wide."}, "notes": ["Whether the gap is direct is judged in the zone of the magnetic cell, which is twice as large as the crystal's primitive cell and folds its bands.", "The remaining notes are on the crystal's structure and ground state.", "r²SCAN+U+rVV10 can choose the wrong magnetic order, or give one to a crystal that really has none.", "With a U, an order of the d orbitals can distort a crystal far more than it really does."], "caution": "The crystal's structure or ground state is in some doubt; see the notes after the results.", "values": {"band_gap_eV": 1.27, "gap_type": "indirect", "least_direct_gap_eV": 1.39, "sizes_of_the_largest_moments_within_atomic_spheres_μB": {"Fe": 3.9, "Cl": 0.21}}, "structure": {"cell": {"a": 13.212, "b": 6.887, "c": 5.985, "beta": 90.67}, "sites": [["Fe", "2a", 0, 0, 0], ["Fe", "2a", 0.3186, 0, 0.8626], ["Rh", "2a", 0.1508, 0, 0.4319], ["Cl", "2a", 0.3056, 0, 0.2471], ["Cl", "2a", 0.479, 0, 0.7665], ["Cl", "2a", 0.8428, 0, 0.0888], ["Cl", "2a", 0.9948, 0, 0.6234], ["Cl", "4b", 0.0841, 0.2399, 0.1855], ["Cl", "4b", 0.2177, 0.2341, 0.6716]], "relaxed_in": "r²SCAN+U+rVV10 (U = 2.5 eV on Fe)", "starting_structure": "a calculated one from the Alexandria database"}, "ground_state": {"method": "r²SCAN+U+rVV10", "program": "dft", "energy_above_hull_meV_per_atom": 110, "band_gap_eV": 0.9, "magnetic_order": "antiferromagnetic", "kind_of_order_is_decided_in_this_method": false}, "notes_on_the_results": {"notes": ["The remaining notes are on the crystal's structure and ground state.", "The crystal's relaxation began in space group C2/m with 11 atoms in the primitive cell, and didn't keep that symmetry.", "The magnetic order is undecided, since the lowest states are too close to rank with confidence."]}, "run_times": {"this_property": ["HSE06 single point with band energies, 2 runs (22 atoms, 18 k-points, bands at 8 k-points, spin-polarised): 1.9 to 2.0 min each on 32 vCPUs (Intel Xeon).", "PBEsol+U single point, 2 runs (22 atoms, 6 k-points, spin-polarised): 23 to 24 s each on 4 vCPUs (Intel Xeon).", "PBEsol+U search for the lowest filling of the orbitals (22 atoms, 6 k-points, spin-polarised, light settings): 2.6 min on 4 vCPUs (Intel Xeon).", "Together these used 2.3 vCPU-hours."]}}